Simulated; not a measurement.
{"formula": "Ba2Sr3Ca2", "space_group": "C2/m", "property": "electric field gradients and quadrupole couplings", "method": {"name": "r²SCAN", "program": "dft", "known_error": "In our tests on 74 crystals, 83 quadrupole couplings of various elements lay typically 10% from the measured ones, and within 25% four times in five, though small ones can be far off."}, "notes": ["The gradients are for atoms at rest. Vzz is the tensor's principal value of largest size. A coupling is the size of eQVzz/h, for the isotope's tabulated quadrupole moment Q (Stone, IAEA, INDC(NDS)-0833, 2021). A site's number counts its element's sites in the structure's order."], "caution": "Some of these results are doubtful; see the notes after them.", "structure": {"cell": {"a": 15.291, "b": 4.703, "c": 10.858, "beta": 98.84}, "sites": [["Ba", "4i", 0.1317, 0, 0.4377], ["Sr", "2a", 0, 0, 0], ["Sr", "4i", 0.2832, 0, 0.8557], ["Ca", "4i", 0.4261, 0, 0.2646]], "relaxed_in": "r²SCAN", "starting_structure": "a calculated one from the Alexandria database"}, "values": {"sites": {"Ba": {"Vzz_1e21_V_per_m2": 2.45, "asymmetry": 0.71, "Vzz_axis": "along a", "isotope": "137Ba", "quadrupole_coupling_size_MHz": 14.0, "highest_NQR_line_MHz": 7.57}, "Sr1": {"Vzz_1e21_V_per_m2": -1.15, "asymmetry": 0.85, "isotope": "87Sr", "quadrupole_coupling_size_MHz": 8.47, "highest_NQR_line_MHz": 1.33}, "Sr2": {"Vzz_1e21_V_per_m2": -0.85, "asymmetry": 0.7, "isotope": "87Sr", "quadrupole_coupling_size_MHz": 6.29, "highest_NQR_line_MHz": 1.01}, "Ca": {"Vzz_1e21_V_per_m2": 0.18, "asymmetry": 0.22, "isotope": "43Ca", "quadrupole_coupling_size_MHz": 0.179, "highest_NQR_line_MHz": 0.038}}}, "ground_state": {"method": "r²SCAN", "program": "dft", "energy_above_hull_meV_per_atom": 14, "magnetic_order": "none", "kind_of_order_is_decided_in_this_method": false}, "notes_on_the_results": {"notes": ["At Sr1, Sr2 and Ca, a coarser mesh of k-points may change the gradient by up to a quarter, or by 0.04 × 10²¹ V/m² where it is small.", "Where the asymmetry is near 1, Vzz's sign and axis say little.", "The remaining notes are on the crystal's structure and ground state.", "The crystal's relaxation moved far from the starting structure.", "No moments are counted, by the atomic spheres and the net moment, but the run that gives the ground state's energy is spin-polarised, which the real crystal may not be. Its spin density's absolute value adds up to 0.52 μB per atom. Other results here may be for a state without spin. A rougher run with a net moment of 1 μB held in the primitive cell lay 8.7 meV per atom lower, so a state with moments probably lies lower."]}, "run_times": {"this_property": ["r²SCAN single point with electric field gradients, 2 runs (7 atoms): 19 s (540 k-points) and 27 s (1,152 k-points) on 16 vCPUs (AMD EPYC)."]}}